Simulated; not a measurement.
{"formula": "ZnO", "space_group": "P6_3mc", "property": "sound speeds, the Debye temperature, and rough estimates of the thermal conductivity", "method": {"name": "Christoffel's equation for sound, starting from the crystal as relaxed in r²SCAN", "program": "VASP 6.6.1", "run_in": "r²SCAN", "by_quantity": ["Debye temperature, longitudinal speed of sound, transverse speed of sound: r²SCAN, from the elastic constants"], "in_general": "The elastic constants, from strained cells in the ground state's own method, give the speeds and the Debye temperature. Cahill's model gives the conductivity of a glass, and Slack's formula a rough one for the crystal, with no scattering calculated and the anharmonicity guessed from Poisson's ratio. In our test on 51 measured crystals, with r²SCAN's elastic constants, Slack's was typically off by a factor of 2.6, either way. The ground state's own program gives the stresses. Our own scripts fit the elastic constants to them, and apply the published formulas."}, "values": {"longitudinal_sound_speed_of_a_polycrystal_in_km/s": 6.03, "shear_sound_speed_of_a_polycrystal_in_km/s": 2.75, "Debye_mean_of_the_sound_speeds_in_km/s": 3.09, "highest_sound_speed_in_any_direction_in_km/s": 6.22, "lowest_sound_speed_in_any_direction_in_km/s": 2.61, "acoustic_impedance_of_a_polycrystal_in_MRayl": 34.3, "Debye_temperature_from_the_elastic_constants_in_K": 404, "least_lattice_thermal_conductivity_at_300_K_by_Cahill's_model_in_W/(m_K)": 1.05, "lattice_thermal_conductivity_at_300_K_by_Slack's_formula_in_W/(m_K)": 4.5}, "structure": {"cell": {"a": 3.24, "c": 5.215}, "sites": [["Zn", "2b", "1/3", "2/3", 0], ["O", "2b", "1/3", "2/3", 0.38]], "relaxed_in": "r²SCAN", "starting_structure": "a measured one from the Crystallography Open Database"}, "notes_on_the_results": {"notes": ["Sound, from the elastic constants by VASP's r²SCAN: in a polycrystal 6.03 km/s lengthwise and 2.75 in shear, from a bulk modulus of 150 GPa, a shear modulus of 43.0 GPa and a density of 5.70 g/cm³. Its acoustic impedance is 34.3 MRayl.", "The three waves' speeds in km/s are 6.09, 2.71 and 2.61 along a; 6.22, 2.61 and 2.61 along c. Over all directions they range from 2.61 to 6.22.", "Debye temperature: 404 K, from a mean speed of 3.09 km/s, which is over the single crystal's directions and weights the slowest waves most.", "Cahill's model gives 1.05 W/(m K) at 300 K for the conductivity that its lattice would have as a glass, which is roughly the least that it could have.", "Slack's formula gives 4.5 W/(m K) at 300 K, for 4 atoms in the primitive cell and a Grüneisen parameter of 2.30, which is only guessed from Poisson's ratio, 0.37. No scattering of phonons was calculated."]}, "run_times": {"this_calculation": ["The learned potential PET-OMat, finite-difference Hessian to precondition DFT's relaxation, 4 runs (4 atoms): 8 to 10 s each on 4 vCPUs (AMD EPYC), summing to 36 s.", "VASP, r²SCAN relaxation in a fixed cell for the elastic constants, 2 runs (4 atoms, 486 k-points): 52 s (2 steps) and 69 s (3 steps) on 4 vCPUs (AMD EPYC).", "VASP, r²SCAN relaxation in a fixed cell for the elastic constants, 2 runs (4 atoms, 486 k-points, 3 steps): 73 to 92 s each on 16 vCPUs (AMD EPYC).", "Together these used 54 vCPU-minutes."]}}